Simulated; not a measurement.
{"formula": "Sr5Cr5O14", "space_group": "R-3m", "property": "band gap", "method": {"name": "HSE06, without phonons or spin–orbit coupling", "program": "dft", "known_error": "In our tests HSE06 and r²SCAN disagreed on which magnets are half-metals, as on Co₂MnSi and Co₂FeSi, and we have no test of one spin's gap against measurement."}, "notes": ["HSE06 exaggerates a metal's splitting of the spins, and can make a half-metal of one that really has no such gap, or no moments.", "The calculation keeps the crystal's symmetry, so it could miss a gap that needs orbitals or charges to order, or atoms to pair.", "The remaining notes are on the crystal's structure and ground state.", "r²SCAN+U can choose the wrong magnetic order, or give one to a crystal that really has none."], "caution": "The crystal's structure or ground state is in some doubt; see the notes after the results.", "values": {"band_gap_eV": 0.0, "gap_of_one_spin_eV": 4.0, "sizes_of_the_largest_moments_within_atomic_spheres_μB": {"Cr": 2.34}}, "structure": {"cell": {"a": 5.503, "c": 34.543}, "sites": [["Sr", "3a", 0, 0, 0], ["Sr", "6c", 0, 0, 0.1929], ["Sr", "6c", 0, 0, 0.4098], ["Cr", "3b", 0, 0, 0.5], ["Cr", "6c", 0, 0, 0.1015], ["Cr", "6c", 0, 0, 0.2901], ["O", "6c", 0, 0, 0.3389], ["O", "18h", 0.1643, 0.8357, 0.9369], ["O", "18h", 0.1663, 0.8337, 0.133]], "relaxed_in": "r²SCAN+U (U = 1 eV on Cr)", "starting_structure": "a calculated one from the Materials Cloud three-dimensional crystals database, as copied in the data set Massive Atomic Diversity"}, "ground_state": {"method": "r²SCAN+U", "program": "dft", "energy_above_hull_meV_per_atom": 19, "band_gap_eV": 0.0, "magnetic_order": "ferrimagnetic", "kind_of_order_is_decided_in_this_method": false}, "notes_on_the_results": {"notes": ["It is a half-metal in HSE06: the spin of the negative moments has a gap of 4.00 eV, with the Fermi level about 0.3 eV above the gap's lower edge.", "In r²SCAN+U it is a half-metal too.", "The remaining notes are on the crystal's structure and ground state.", "The ground state's Fermi level lies about 0.1 eV below a gap of about 1.8 eV, with 1 hole between them for every 24 atoms. A functional without exact exchange, or a high symmetry, can spread out a carrier that the real crystal traps.", "The crystal comes out as a metal with its U, which suits insulators: a U favours moments, and an order of charges or orbitals that would open a gap can be missed."]}, "run_times": {"this_property": ["HSE06 single point with band energies, 2 runs (24 atoms, 50 k-points, bands at 4 k-points, spin-polarised): 4.6 to 4.7 min each on 16 vCPUs (AMD EPYC).", "PBEsol+U single point, 7 runs (24 atoms, 16 k-points, spin-polarised): 8 to 22 s each on 4 vCPUs (AMD EPYC), summing to 1.7 min.", "PBEsol+U search for the lowest filling of the orbitals (24 atoms, 16 k-points, spin-polarised, light settings): 1.7 min on 4 vCPUs (AMD EPYC).", "Together these used 2.7 vCPU-hours."]}}